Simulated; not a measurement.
{"material": "amorphous SiO₂/largely crystalline HfO₂ with an oxide layer of 50% Bi and 50% La", "family": "dipole layers between amorphous silica and largely crystalline hafnia", "design": {"dopant": "La", "codopant": "Bi", "share": 50}, "added_cations_1e14_per_cm2": {"Bi": 3.63, "La": 3.63}, "method": "Learned potentials made this structure. NEP89 quenched the two films, and PET-MAD relaxed them, and then, with every mass set to 25 u, melted the middle of the stack at 5000 K, held it at 3200 K for 4.5 ps, cooled it to 1400 K in 9 ps and then to 100 K, and relaxed it. r²SCAN at 500 eV (PAW, Γ point, dipole correction) then relaxed it for up to 12 steps, towards 0.12 eV/Å. Atoms tagged 0 stayed where the potentials put them, and those tagged 2 moved as one body. The undoped stacks' and crystalline oxides' values were calculated beforehand in the DFT code, with the same PAW files. A threshold shift is the vacuum step of a blank, which is the same stack with a layer of HfO₂, less this stack's.", "check_against_measurements": "This method missed its check: for six elements, differences between mean shifts were 0.32 V off, where 0.25 was allowed and predicting no change gives 0.44. That supports a large change's direction, and not its size. The other quantities are unchecked. No measured shift was compared for Bi.", "limits": "There is no silicon channel, gate metal or fixed charge, and the layer was put at the interface by hand. The potentials have no explicit long-range electrostatics. PET-MAD's energies favour large dipoles more than r²SCAN's do, so it probably exaggerates differences between layers. The slab's free faces can set its gap. The melt's height is fixed by an assumed volume for each oxide, which the added thickness mostly repeats.", "note": "This is one small glass. Its step scatters from glass to glass by 0.6 to 1.2 V, depending on the layer, so only the mean of many is a prediction. A state's shares are as the DFT code divides it among the atoms, and another division would give other shares.", "zero_of_the_shifts": "The blank only adds HfO₂ to HfO₂, which should shift nothing, yet its vacuum step lies 0.26 ± 0.05 V from that of the stack with no layer, for an unknown cause. So the zero of these shifts is unsure by about that much, and those from the blank were mostly more negative than the measured ones.", "threshold_shift_of_all_cells_V": {"mean": -0.727, "standard_error": 0.077, "cells": 128, "mean_from_the_stack_with_no_layer": -0.463}, "r2SCAN": {"vacuum_step_hafnia_less_silica_eV": -1.008, "slab_gap_eV": 3.842, "highest_filled_state_shares": {"O": 0.96, "Si": 0.0, "Hf": 0.04, "La": 0.0, "Bi": 0.0}, "lowest_empty_state_shares": {"O": 0.45, "Si": 0.01, "Hf": 0.02, "La": 0.04, "Bi": 0.48}, "threshold_shift_V": -0.222, "largest_force_left_eV_per_angstrom": 0.056, "dopants": {"Bi": {"effective_coordination_number": 3.17, "oxygen_bond_angstrom": 2.138, "share_of_its_oxygens_on_Si": 0.5, "share_of_its_oxygens_on_Hf": 0.1}, "La": {"effective_coordination_number": 5.78, "oxygen_bond_angstrom": 2.438, "share_of_its_oxygens_on_Si": 0.37, "share_of_its_oxygens_on_Hf": 0.53}}, "Si_O_Si_bridges": 41, "oxygens_on_one_Si": 14, "O_O_bonds": 0}, "structure_from_the_learned_potentials": {"cell_angstrom": [10.5, 10.5, 30.0], "elements": "O Si O O Si Si O O O O O Si O Si O Si O O Si O O O O Si Si O Si O Si O Si O O O Si Si O O Si O O O Si O Si O Si Si Si O O O Si Si O O O Si O O O O O O O Si O O O O O O O O O Hf Hf O O O O O O O O Hf O O O O O O O Hf O O O O O O Hf Hf O O O O Hf O Hf Hf O O O Hf Hf O O O O Hf O O O Hf O Hf O O O Hf Hf Hf O Hf O Hf O Hf Hf Hf Hf O O Hf O O La Bi O O O O La O O O O La O O Bi La Bi Bi", "tags": "10000011001001100010110110111100101010111001000100110000111000100000101021221112222212211222121221111221111112211112122111212222222222111122111111111111111111111111", "positions_angstrom": [[8.427, 9.297, 9.882], [5.124, 1.172, 6.469], [5.323, 3.706, 8.807], [8.865, 1.651, 6.172], [7.66, 2.62, 6.691], [10.136, 1.412, 7.142], [6.353, 10.004, 11.334], [3.964, 0.436, 10.599], [8.237, 4.099, 6.438], [4.528, 6.225, 8.813], [1.517, 9.132, 14.241], [8.641, 9.618, 8.299], [7.549, 8.554, 5.447], [4.457, 10.47, 17.546], [0.983, 1.681, 16.955], [0.167, 6.698, 8.833], [8.772, 8.165, 7.597], [3.753, 8.69, 9.274], [2.961, 10.064, 9.676], [9.89, 0.076, 8.02], [9.789, 3.976, 10.473], [5.138, 1.058, 12.948], [0.75, 8.021, 8.037], [10.468, 9.694, 14.04], [0.719, 0.339, 11.544], [2.434, 0.303, 8.333], [7.208, 8.731, 10.819], [7.506, 7.964, 12.215], [2.426, 3.872, 11.268], [3.482, 4.585, 10.307], [5.025, 7.752, 8.857], [9.002, 6.321, 5.628], [6.103, 1.922, 10.558], [10.246, 2.674, 8.171], [10.153, 1.742, 16.05], [6.013, 2.256, 9.004], [1.686, 1.032, 12.608], [3.163, 4.462, 7.41], [0.077, 2.702, 9.81], [10.277, 0.546, 14.932], [3.665, 2.661, 15.424], [3.552, 1.296, 6.089], [1.809, 5.321, 7.107], [8.228, 5.134, 20.588], [9.44, 5.14, 6.657], [1.423, 5.681, 8.66], [2.34, 0.419, 6.723], [10.276, 5.265, 11.363], [8.935, 7.883, 5.988], [7.305, 10.165, 7.574], [1.626, 9.817, 10.589], [1.335, 5.011, 11.824], [4.047, 4.688, 8.802], [1.264, 8.144, 6.488], [5.156, 1.198, 8.107], [0.493, 4.634, 6.387], [6.237, 7.831, 9.903], [5.34, 0.766, 11.405], [10.274, 1.3, 10.586], [9.471, 5.82, 8.134], [0.996, 1.225, 6.317], [10.416, 8.448, 5.584], [9.487, 5.343, 12.769], [2.024, 6.709, 6.241], [6.22, 2.295, 5.979], [6.49, 9.203, 6.526], [7.465, 2.416, 8.295], [5.609, 8.139, 7.382], [10.283, 6.644, 10.433], [2.268, 9.375, 6.2], [1.645, 2.918, 10.191], [5.518, 10.246, 5.791], [4.419, 5.071, 24.503], [3.073, 3.01, 18.585], [6.904, 10.32, 22.735], [8.378, 3.321, 24.122], [9.457, 6.8, 20.41], [5.57, 8.571, 20.94], [4.247, 9.595, 16.241], [1.654, 3.317, 22.736], [4.421, 8.569, 24.499], [6.901, 3.322, 22.74], [9.626, 3.329, 22.535], [4.422, 1.57, 24.5], [5.368, 1.344, 17.315], [5.789, 5.071, 23.03], [4.379, 10.322, 22.542], [4.478, 8.735, 13.556], [8.144, 3.613, 18.609], [1.654, 6.817, 22.739], [1.979, 1.565, 24.55], [9.674, 1.573, 24.488], [5.508, 6.911, 18.88], [0.54, 5.068, 23.021], [0.248, 1.525, 20.855], [7.233, 8.572, 24.551], [1.978, 5.065, 24.551], [7.997, 6.885, 18.754], [0.334, 8.558, 20.901], [5.458, 1.492, 20.897], [1.476, 1.599, 19.018], [0.543, 8.566, 23.019], [4.375, 6.823, 22.544], [0.313, 3.247, 18.971], [0.226, 7.134, 18.792], [5.302, 9.773, 18.771], [7.382, 1.738, 18.36], [0.383, 10.287, 18.94], [6.876, 8.522, 19.38], [0.544, 1.567, 23.018], [7.234, 1.57, 24.55], [3.041, 0.065, 18.462], [5.563, 5.1, 20.819], [9.402, 10.381, 20.39], [4.212, 3.228, 20.422], [1.979, 8.569, 24.55], [2.918, 7.242, 18.529], [6.903, 6.82, 22.74], [1.656, 10.318, 22.733], [4.44, 3.409, 17.112], [8.331, 8.582, 20.742], [3.123, 5.08, 20.3], [9.672, 5.073, 24.496], [9.418, 3.435, 20.38], [9.674, 8.569, 24.491], [8.38, 6.819, 24.123], [4.374, 3.326, 22.545], [9.626, 6.822, 22.534], [7.232, 5.07, 24.553], [3.124, 3.316, 24.129], [8.38, 10.319, 24.12], [5.791, 1.57, 23.028], [9.63, 10.321, 22.534], [3.126, 10.317, 24.126], [8.298, 1.645, 20.206], [6.756, 5.096, 19.085], [5.658, 3.245, 18.962], [4.126, 6.842, 20.376], [3.126, 6.816, 24.129], [5.792, 8.571, 23.028], [4.188, 10.418, 20.5], [0.243, 5.158, 20.837], [9.313, 8.661, 14.515], [1.54, 8.618, 19.259], [10.183, 9.936, 12.447], [3.008, 6.412, 14.527], [4.473, 6.94, 16.509], [6.639, 9.048, 13.833], [3.052, 3.372, 12.645], [8.7, 1.659, 16.816], [7.927, 10.18, 18.745], [9.606, 5.864, 15.759], [3.31, 0.671, 14.186], [3.015, 8.669, 20.638], [6.844, 7.572, 15.505], [5.815, 4.926, 17.047], [10.252, 3.174, 15.136], [2.144, 4.213, 14.568], [3.116, 4.944, 16.721], [2.925, 1.534, 20.593], [8.687, 4.51, 14.534], [1.578, 5.143, 18.558], [8.823, 7.716, 16.364], [2.714, 7.759, 13.014]]}, "structure_after_r2SCAN": {"cell_angstrom": [10.5, 10.5, 30.0], "elements": "O Si O O Si Si O O O O O Si O Si O Si O O Si O O O O Si Si O Si O Si O Si O O O Si Si O O Si O O O Si O Si O Si Si Si O O O Si Si O O O Si O O O O O O O Si O O O O O O O O O Hf Hf O O O O O O O O Hf O O O O O O O Hf O O O O O O Hf Hf O O O O Hf O Hf Hf O O O Hf Hf O O O O Hf O O O Hf O Hf O O O Hf Hf Hf O Hf O Hf O Hf Hf Hf Hf O O Hf O O La Bi O O O O La O O O O La O O Bi La Bi Bi", "tags": "10000011001001100010110110111100101010111001000100110000111000100000101021221112222212211222121221111221111112211112122111212222222222111122111111111111111111111111", "positions_angstrom": [[8.442, 9.272, 9.869], [5.124, 1.172, 6.469], [5.323, 3.706, 8.807], [8.865, 1.651, 6.172], [7.66, 2.62, 6.691], [10.136, 1.412, 7.142], [6.32, 9.991, 11.184], [3.909, 0.437, 10.644], [8.237, 4.099, 6.438], [4.528, 6.225, 8.813], [1.431, 9.114, 13.978], [8.641, 9.618, 8.299], [7.549, 8.554, 5.447], [4.208, 10.592, 17.185], [0.729, 1.774, 16.59], [0.167, 6.698, 8.833], [8.772, 8.165, 7.597], [3.753, 8.69, 9.274], [2.942, 10.061, 9.673], [9.89, 0.076, 8.02], [9.74, 3.985, 10.438], [5.194, 1.015, 12.919], [0.75, 8.021, 8.037], [10.348, 9.597, 13.826], [0.564, 0.318, 11.426], [2.434, 0.303, 8.333], [7.208, 8.707, 10.78], [7.456, 7.963, 12.182], [2.379, 3.813, 11.193], [3.45, 4.557, 10.281], [5.025, 7.752, 8.857], [9.002, 6.321, 5.628], [6.081, 1.941, 10.558], [10.246, 2.674, 8.171], [9.892, 1.732, 15.697], [6.013, 2.256, 9.004], [1.42, 1.108, 12.506], [3.163, 4.462, 7.41], [0.013, 2.703, 9.789], [10.036, 0.433, 14.714], [3.354, 2.682, 15.186], [3.552, 1.296, 6.089], [1.809, 5.321, 7.107], [7.953, 5.243, 20.188], [9.44, 5.14, 6.657], [1.423, 5.681, 8.66], [2.34, 0.419, 6.723], [10.232, 5.269, 11.324], [8.935, 7.883, 5.988], [7.305, 10.165, 7.574], [1.579, 9.826, 10.541], [1.296, 4.962, 11.753], [4.047, 4.688, 8.802], [1.264, 8.144, 6.488], [5.156, 1.198, 8.107], [0.493, 4.634, 6.387], [6.258, 7.781, 9.869], [5.344, 0.749, 11.37], [10.135, 1.289, 10.482], [9.471, 5.82, 8.134], [0.996, 1.225, 6.317], [10.416, 8.448, 5.584], [9.469, 5.375, 12.728], [2.024, 6.709, 6.241], [6.22, 2.295, 5.979], [6.49, 9.203, 6.526], [7.465, 2.416, 8.295], [5.609, 8.139, 7.382], [10.278, 6.662, 10.423], [2.268, 9.375, 6.2], [1.591, 2.876, 10.123], [5.518, 10.246, 5.791], [4.136, 5.196, 24.093], [2.784, 3.133, 18.23], [6.62, 10.444, 22.325], [8.095, 3.445, 23.712], [9.183, 6.912, 20.018], [5.297, 8.674, 20.536], [4.012, 9.72, 15.879], [1.371, 3.442, 22.326], [4.138, 8.694, 24.089], [6.618, 3.446, 22.33], [9.343, 3.453, 22.125], [4.139, 1.694, 24.09], [5.126, 1.458, 16.973], [5.506, 5.196, 22.62], [4.096, 10.447, 22.132], [4.457, 8.634, 13.396], [7.858, 3.708, 18.213], [1.371, 6.941, 22.328], [1.696, 1.69, 24.14], [9.39, 1.697, 24.078], [5.25, 7.012, 18.478], [0.257, 5.192, 22.611], [-0.034, 1.643, 20.446], [6.95, 8.696, 24.141], [1.695, 5.189, 24.141], [7.742, 6.987, 18.379], [0.06, 8.682, 20.491], [5.19, 1.606, 20.478], [1.198, 1.724, 18.63], [0.26, 8.691, 22.609], [4.092, 6.947, 22.134], [0.031, 3.366, 18.564], [-0.046, 7.268, 18.388], [5.035, 9.873, 18.393], [7.105, 1.833, 17.989], [0.115, 10.399, 18.534], [6.607, 8.631, 18.99], [0.261, 1.691, 22.608], [6.951, 1.694, 24.14], [2.789, 0.208, 18.072], [5.292, 5.234, 20.426], [9.13, 10.487, 19.984], [3.914, 3.355, 20.038], [1.696, 8.693, 24.14], [2.656, 7.369, 18.145], [6.62, 6.944, 22.33], [1.373, 10.442, 22.323], [4.179, 3.525, 16.776], [8.052, 8.692, 20.353], [2.856, 5.215, 19.918], [9.389, 5.197, 24.086], [9.137, 3.543, 19.971], [9.391, 8.693, 24.081], [8.097, 6.943, 23.713], [4.091, 3.45, 22.135], [9.343, 6.946, 22.124], [6.949, 5.194, 24.143], [2.841, 3.441, 23.719], [8.097, 10.443, 23.71], [5.508, 1.694, 22.618], [9.346, 10.445, 22.124], [2.843, 10.441, 23.716], [8.026, 1.754, 19.816], [6.479, 5.202, 18.7], [5.369, 3.385, 18.6], [3.856, 6.98, 19.968], [2.843, 6.941, 23.719], [5.509, 8.695, 22.618], [3.909, 10.552, 20.107], [-0.034, 5.28, 20.423], [9.271, 8.494, 14.292], [1.279, 8.748, 18.865], [10.041, 9.847, 12.241], [2.82, 6.399, 14.176], [4.253, 7.03, 16.117], [6.568, 9.086, 13.759], [2.987, 3.264, 12.549], [8.432, 1.712, 16.451], [7.665, 10.28, 18.361], [9.424, 5.784, 15.698], [3.171, 0.748, 13.919], [2.736, 8.804, 20.248], [6.704, 7.646, 15.398], [5.577, 5.012, 16.643], [9.962, 3.116, 14.734], [1.842, 4.248, 14.321], [2.864, 5.04, 16.384], [2.642, 1.649, 20.224], [8.442, 4.552, 14.375], [1.304, 5.265, 18.188], [8.745, 7.715, 16.219], [2.667, 7.792, 12.713]]}, "run_times": ["melt and quench of 2 cells with the learned potential PET-MAD, 64 runs (164 atoms): 2,328 to 7,603 s each on 4 vCPUs (AMD EPYC, Intel Xeon).", "r²SCAN relaxation, 128 runs (164 atoms): 131 to 1,027 s each on 16 vCPUs (AMD EPYC, Intel Xeon).", "HSE06 single point, 4 runs (164 atoms): 417 to 1,067 s each on 16 vCPUs (AMD EPYC, Intel Xeon)."]}